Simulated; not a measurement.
{"formula": "GdYH2Br4", "space_group": "P-6m2", "property": "relaxed structure and formation energy", "method": {"name": "r²SCAN+rVV10", "program": "dft", "known_error": "On layered crystals in our tests, it missed measured formation enthalpies by 0.08 eV per atom and volumes by 1.9% on average. Its competing phases and elements may have used any of our builds. Put on one zero, their energies agreed within 0.13 meV per atom in nine of ten, but about one magnetic run in fifty ended in another state."}, "notes": ["A learned potential took the relaxation's first steps, and DFT finished it. No distortion of lower symmetry was looked for, except any that an order of spins or orbitals brings, so the crystal may be unstable against one.", "The hull is built from a list of measured and predicted phases of these elements, in the same method. Most of those were relaxed by a learned potential and then loosely by DFT, which in a few left the potential's cell as it was.", "In our tests the cohesive energies of 22 transition metals missed by 0.4 eV per atom on average, and a compound carries its elements' errors in proportion.", "The formation energy leaves out zero-point energy, which matters with so much hydrogen.", "A label such as H1 counts that element's sites, in the structure's order.", "Our list of phases has no other structure of this formula, so none was compared.", "Its gap is called direct or indirect in the zone of the magnetic cell, which is 4 times as large as the crystal's primitive cell and folds its bands.", "The gap of a halide in r²SCAN+rVV10 is typically 25 to 35% too narrow, by our tests.", "r²SCAN+rVV10 can choose the wrong magnetic order, or give one to a crystal that really has none."], "structure": {"cell": {"a": 3.839, "c": 13.985}, "sites": [["Gd", "1a", 0, 0, 0], ["Y", "1b", 0, 0, 0.5], ["H", "1c", "1/3", "2/3", 0], ["H", "1f", "2/3", "1/3", 0.5], ["Br", "2h", "1/3", "2/3", 0.364], ["Br", "2i", "2/3", "1/3", 0.1378]], "relaxed_in": "r²SCAN+rVV10", "before_relaxation": {"source": "a calculated one from the Open Quantum Materials Database", "space_group": "P-6m2", "cell": {"a": 3.856, "c": 14.82}, "sites": [["Gd", "1a", 0, 0, 0], ["Y", "1b", 0, 0, 0.5], ["H", "1c", "1/3", "2/3", 0], ["H", "1f", "2/3", "1/3", 0.5], ["Br", "2h", "1/3", "2/3", 0.3709], ["Br", "2i", "2/3", "1/3", 0.1299]]}}, "values": {"formation_energy_eV_per_atom": -1.747, "energy_above_hull_meV_per_atom": 0, "cohesive_energy_eV_per_atom": 4.15, "band_gap_eV": 3.29, "gap_is_direct": false, "least_direct_gap_eV": 3.31, "density_g_per_cm3": 5.28, "volume_Å3_per_atom": 22.32, "magnetic_order": "antiferromagnetic", "kind_of_order_is_decided_in_this_method": true, "net_moment_μB_per_formula_unit": 0.0, "dimensions_of_bonding": 2, "is_polar": false, "nearest_neighbours_Å": {"Gd–H": 2.22, "Y–H": 2.22, "Y–Br": 2.92, "Gd–Br": 2.94}, "neighbours": {"Gd": "3 H at 2.22 Å and 6 Br at 2.94 Å", "Y": "3 H at 2.22 Å and 6 Br at 2.92 Å", "H1": "3 Gd at 2.22 Å", "H2": "3 Y at 2.22 Å", "Br1": "3 Y at 2.92 Å", "Br2": "3 Gd at 2.94 Å"}, "shortest_distances_of_other_pairs_Å": {"Gd–Gd": 3.84, "Y–Y": 3.84}, "lowest_mixture_of_other_formulas": [{"formula": "GdHBr2", "space_group": "P6_3/mmc", "share_of_atoms": 0.5, "formation_energy_eV_per_atom": -1.738, "structure_is_by_analogy": true}, {"formula": "YHBr2", "space_group": "P6_3/mmc", "share_of_atoms": 0.5, "formation_energy_eV_per_atom": -1.758, "structure_is_by_analogy": true}], "energy_above_that_mixture_meV_per_atom": 0}, "notes_on_the_results": {"notes": ["Through its 3 H and 6 Br, Gd shares faces with 6 Gd. Through its 3 H and 6 Br, Y shares faces with 6 Y.", "The strongest bonds, judged by their lengths, form layers, and the shortest contact between those is Br–Br at 3.86 Å.", "The formation energy is relative to ferromagnetic hcp Gd, hcp Y (ferromagnetic in r²SCAN+rVV10, unlike the real metal; the moments lower that metal by about 40 meV per Y atom), H₂ molecules and solid Br₂."]}, "run_times": {"relaxation_and_ground_state": ["The learned potential PET-OMat, first guess at the structure, which DFT may not use (8 atoms): 13 s on 4 vCPUs (Intel Xeon).", "r²SCAN+rVV10 single point, 7 runs (spin-polarised): from 7 s (8 atoms, 50 k-points, light settings) to 32 s (16 atoms, 36 k-points, light settings) on 4 vCPUs, summing to 2.0 min.", "r²SCAN+rVV10 single point (32 atoms, 24 k-points, spin-polarised, light settings): 17 s on 16 vCPUs (AMD EPYC).", "r²SCAN+rVV10 relaxation, 2 runs (8 atoms, 72 k-points, spin-polarised): 12 s (2 steps) and 39 s (7 steps) on 4 vCPUs (Intel Xeon).", "r²SCAN+rVV10 relaxation, 4 runs (spin-polarised, 2 steps): from 10 s (8 atoms, 300 k-points) to 69 s (32 atoms, 144 k-points) on 16 vCPUs (AMD EPYC), summing to 2.2 min.", "r²SCAN+rVV10 single point with band energies, 2 runs (32 atoms, 144 k-points, spin-polarised): 75 s (bands at 16 k-points) and 93 s (bands at 39 k-points) on 16 vCPUs (AMD EPYC).", "Together these used 97 vCPU-minutes."]}}